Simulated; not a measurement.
{"formula": "MnGa4O8", "space_group": "C2/m", "property": "magnetic ordering temperature, exchange couplings and magnons", "method": {"name": "r²SCAN+U (U = 1.7 eV on Mn) fit to collinear orders' energies, with a classical Monte Carlo", "program": "The DFT code and UppASD 6.0.2", "known_error": "On oxides and fluorides with a U it was mostly too low, and came within a quarter of the measured ordering temperature for 7 of 9 in our first test but only 1 of 11 in a second, where it gave 0.1 to 2 times the measured one, and it was far too high for a ferromagnetic iodide."}, "notes": ["These values belong to the calculated collinear order, which may well not be the real one, and another order would have others.", "The couplings are from the energies of collinear orders, with the relaxed crystal held. 14 runs were made, in cells of up to 52 atoms. The k-meshes have 72 to 144 points.", "The Curie–Weiss temperature is much rougher than an ordering temperature, and can have the wrong sign where couplings compete.", "A coupling's neighbours are the number of such pairs that an atom of its first site has, on average.", "With the same couplings, quantum spins S would have mean-field and Curie–Weiss temperatures (S + 1)/S times as large as these classical ones.", "With a U the couplings and magnons may still be too strong. Classical spins order too low, which can hide that in the temperature.", "The remaining notes are on the crystal's structure and ground state.", "In our tests on oxides, the gap in r²SCAN with a U missed measured ones by 0.5 eV on average, and was about as often too wide as too narrow.", "r²SCAN+U can choose the wrong magnetic order, or give one to a crystal that really has none."], "caution": "Some of these results are doubtful; see the notes after them.", "structure": {"cell": {"a": 12.173, "b": 3, "c": 9.39, "beta": 124.56}, "sites": [["Mn", "2a", 0, 0, 0], ["Ga", "4i", 0.2415, 0, 0.6395], ["Ga", "4i", 0.4647, 0, 0.2835], ["O", "4i", 0.1104, 0, 0.6968], ["O", "4i", 0.1601, 0, 0.2186], ["O", "4i", 0.3543, 0, 0.5368], ["O", "4i", 0.4398, 0, 0.07]], "relaxed_in": "r²SCAN+U (U = 1.7 eV on Mn)", "starting_structure": "a calculated one, made by putting other elements into a structure from the Materials Project or the Crystallography Open Database and relaxing it with the learned potential PET-OMat"}, "values": {"curie_temperature_K": 19, "mean_field_temperature_K": 88, "curie_weiss_temperature_K": 88, "model_keeps_the_order": true, "magnon_bandwidth_meV": 32, "spin_wave_stiffness_meV_Å2": 11, "exchange_stiffness_pJ_per_m": 0.09, "mean_spins_with_what_they_induce_μB": {"Mn": 3.0}, "chief_couplings": [{"pair": "Mn–Mn", "distance_Å": 3.0, "neighbours": 2, "J_meV": 11.8}, {"pair": "Mn–Mn", "distance_Å": 6.0, "neighbours": 2, "J_meV": -0.8}, {"pair": "Mn–Mn", "distance_Å": 6.27, "neighbours": 4, "J_meV": 0.03}, {"pair": "Mn–Mn", "distance_Å": 7.91, "neighbours": 4, "J_meV": 0.18}]}, "ground_state": {"method": "r²SCAN+U", "program": "dft", "energy_above_hull_meV_per_atom": 4, "magnetic_order": "ferromagnetic", "kind_of_order_is_decided_in_this_method": false}, "notes_on_the_results": {"notes": ["They are fitted to E = −Σ J e·e over pairs of unit vectors, so a positive J favours parallel spins. There are 4 couplings, out to 7.9 Å, which take in those of longer bonds. The fit misses the energies by 0.00 meV per spin, where those energies span 24 meV per spin.", "All of one atom's couplings add up to: Mn +22.8 meV.", "In the model this order is stable against every small turn, so no spiral, canting or other order lies lower.", "In one direction its order has next to no stiffness, since its layers or chains are hardly coupled or since couplings cancel, and a lone layer or chain of such spins never quite orders. So the Monte Carlo's figure is only an estimate: the temperature at which the order spreads across the finite sample that was simulated, or across one of its layers. Whether and where the real crystal orders would depend on its anisotropy and on quantum fluctuations, which are left out.", "The magnons are from linear spin-wave theory without anisotropy. Their stiffness is the geometric mean of three principal values that run from 1.5 to 52 meV Å².", "The remaining notes are on the crystal's structure and ground state.", "The magnetic order is undecided, since the lowest states are too close to rank with confidence."]}, "run_times": {"this_property": ["r²SCAN+U single point, 10 runs (spin-polarised): from 48 s (26 atoms, 108 k-points) to 3.8 min (39 atoms, 84 k-points) on 4 vCPUs (Intel Xeon), summing to 20 min.", "r²SCAN+U single point, 4 runs (52 atoms, 72 k-points, spin-polarised): 93 s to 2.5 min each on 16 vCPUs (Intel Xeon), summing to 7.8 min.", "UppASD, classical Heisenberg Monte Carlo temperature scan with the model's ground state and spin waves, 2 runs (1 spin and 6 couplings per cell, supercells of some thousands of spins): 20 s to 1.9 min each on 16 vCPUs.", "Together these used 4.0 vCPU-hours."]}}